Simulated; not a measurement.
{"formula": "Pd3In7", "space_group": "Im-3m", "property": "electron–phonon coupling and superconductivity", "method": {"name": "Harmonic phonons and their coupling to the electrons by linear response in r²SCAN, without spin–orbit coupling, and then the isotropic Eliashberg equations, with an assumed μ* of 0.13, the conventional value (arXiv:cond-mat/9604124), which we take at the phonons' root mean square energy", "program": "dft", "known_error": "In our tests on 39 superconductors it gave 0.3 to 5.5 times the measured transition temperature, and typically 1.3 times, on 20 its λ was typically 1.5 times the value inferred from experiment, and a few metals that hardly superconduct, or don't, got transitions of up to 12 K."}, "notes": ["The mesh of phonons stands for a supercell 16 Å wide. The electrons' smearing of 0.4 eV, with which the phonons were calculated, can hide a weak charge-density wave. For the sums over the Fermi surface, the phonons and their coupling were interpolated onto a much denser mesh.", "A transition temperature of zero means that none was found down to 0.1 K."], "values": {"electron_phonon_coupling_lambda": 0.26, "lambda_by_the_element_that_moves": {"Pd": 0.06, "In": 0.2}, "three_lowest_branches_share_of_lambda_percent": 9, "most_strongly_coupled_share_of_the_zone_that_gives_half_of_lambda_percent": 47, "superconducting_temperature_K": 0.0, "superconducting_temperature_at_other_mu_star_K": {"0.10": 0, "0.16": 0}, "superconducting_temperature_anisotropic_K": 0.0, "sommerfeld_coefficient_with_phonon_enhancement_mJ_per_K2_per_mol_of_formula_units": 6.1, "states_of_both_spins_at_fermi_level_per_eV_per_atom": 0.2, "plasma_energy_eV": 4.9, "root_mean_square_fermi_speed_1e6_m_per_s": 0.99, "coupling_weighted_logarithmic_mean_phonon_energy_meV": 9.7, "coupling_weighted_root_mean_square_phonon_energy_meV": 12, "lambda_times_mean_square_phonon_energy_meV2": 35, "phonon_energy_below_which_half_of_lambda_lies_meV": 9.4, "highest_phonon_energy_meV": 25}, "structure": {"cell": {"a": 9.502}, "sites": [["Pd", "12e", 0.3482, 0, 0], ["In", "12d", 0.25, 0, 0.5], ["In", "16f", 0.1618, 0.1618, 0.1618]], "relaxed_in": "r²SCAN", "starting_structure": "a calculated one from the Materials Project"}, "ground_state": {"method": "r²SCAN", "program": "dft", "energy_above_hull_meV_per_atom": 0, "magnetic_order": "none"}, "notes_on_the_results": {"notes": ["With an eighth of the points on the mesh for the Fermi surface, λ comes out 2% higher. The full mesh's density of states is within 3% of the converged one. The phonons' own mesh wasn't refined."]}, "run_times": {"this_property": ["r²SCAN single point, 2 runs (20 atoms): 8 s (3×3×3 k-mesh) and 34 s (6×6×6 k-mesh) on 4 vCPUs (Intel Xeon).", "r²SCAN relaxation (20 atoms, 5×5×5 k-mesh, 2 steps): 8 s on 16 vCPUs (AMD EPYC).", "r²SCAN DFPT electron–phonon coupling with its ground state, Boltzmann resistivity and Eliashberg equations (20 atoms, 4×4×4 k-mesh, 2×2×2 q-mesh, 10×10×10 fine k- and q-mesh): 19 min on 60 vCPUs (Intel Xeon).", "Together these used 20 vCPU-hours."]}}